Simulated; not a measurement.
{"formula": "Pd2Ag9Au", "space_group": "P-1", "property": "Mössbauer parameters", "of": {"nucleus": "197Au"}, "method": {"name": "r²SCAN", "program": "dft", "known_error": "Those of linear gold(I) were 11 to 38% too small, and those of square-planar gold(III) up to 1.9 mm/s off, most of all where the measured one is near zero."}, "notes": ["Spin–orbit coupling is left out, which can move the gradients at and beside Au. In our tests it moved some heavy elements' by next to nothing, and Bi's in Bi₂Se₃ by over half."], "values": {"sites": {"Au": {"isomer_shift_mm_per_s": null, "quadrupole_splitting_mm_per_s": -0.77, "Vzz_1e21_V_per_m2": -7.17, "asymmetry": 0.2, "Vzz_axis": "towards a neighbouring Pd"}}}, "structure": {"cell": {"a": 4.979, "b": 6.429, "c": 6.445, "alpha": 84.42, "beta": 82.35, "gamma": 82.43}, "sites": [["Pd", "2i", 0.2499, 0.9151, 0.5831], ["Ag", "1a", 0, 0, 0], ["Ag", "2i", 0.0034, 0.6716, 0.3344], ["Ag", "2i", 0.2491, 0.5852, 0.9143], ["Ag", "2i", 0.251, 0.2456, 0.2535], ["Ag", "2i", 0.4963, 0.1648, 0.8296], ["Au", "1h", 0.5, 0.5, 0.5]], "relaxed_in": "r²SCAN", "starting_structure": "a calculated one from the Alexandria database"}, "ground_state": {"method": "r²SCAN", "program": "dft", "energy_above_hull_meV_per_atom": 13, "magnetic_order": "none"}, "notes_on_the_results": {"notes": ["The parameters are for atoms at rest. Velocities are for the γ ray of 77.3 keV. The splitting has the sign of eQVzz, for the ground level's tabulated quadrupole moment Q of +547 mb (Stone, IAEA, INDC(NDS)-0833, 2021).", "At Au the isomer shift comes out as +1.39 mm/s.", "At Au, a coarser mesh of k-points changes the quadrupole splitting by 0.04 mm/s.", "By Löwdin's projections in the DFT code, Au's d orbitals hold 9.80 electrons, and dxy + dx²−y² − (dxz + dyz)/2 − dz² is +0.01, with z along the axis of Vzz. These counts move charge from anions to cations, so they compare only between sites with like neighbours, and to about 0.03 electron. A positive imbalance makes Vzz more positive, but uneven p orbitals, which aren't counted, often outweigh it.", "The isomer shift is against a source in Pt, from the density at the nucleus by a straight line that is fitted to the measured shifts of 12 sites. It misses those by nearly a fifth of their range, so the shift isn't given as a value."]}, "run_times": {"this_property": ["r²SCAN single point with electric field gradients (12 atoms, 980 k-points): 89 s on 16 vCPUs (Intel Xeon).", "r²SCAN single point with electric field gradients on a coarser k-mesh as a check (12 atoms, 480 k-points): 63 s on 16 vCPUs (Intel Xeon).", "r²SCAN single point (12 atoms, 480 k-points): 78 s on 16 vCPUs (Intel Xeon).", "Together these used 61 vCPU-minutes."]}}